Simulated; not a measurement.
{"material": "amorphous SiO₂/largely crystalline HfO₂ with an oxide layer of 75% Na and 25% Ta", "family": "dipole layers between amorphous silica and largely crystalline hafnia", "design": {"dopant": "Na", "codopant": "Ta", "share": 25}, "added_cations_1e14_per_cm2": {"Na": 5.44, "Ta": 1.81}, "method": "Learned potentials made this structure. NEP89 quenched the two films, and PET-MAD relaxed them, and then, with every mass set to 25 u, melted the middle of the stack at 5000 K, held it at 3200 K for 4.5 ps, cooled it to 1400 K in 9 ps and then to 100 K, and relaxed it. r²SCAN at 500 eV (PAW, Γ point, dipole correction) then relaxed it for up to 12 steps, towards 0.12 eV/Å. Atoms tagged 0 stayed where the potentials put them, and those tagged 2 moved as one body. The undoped stacks' and crystalline oxides' values were calculated beforehand in the DFT code, with the same PAW files. A threshold shift is the vacuum step of a blank, which is the same stack with a layer of HfO₂, less this stack's.", "check_against_measurements": "This method missed its check: for six elements, differences between mean shifts were 0.32 V off, where 0.25 was allowed and predicting no change gives 0.44. That supports a large change's direction, and not its size. The other quantities are unchecked. No measured shift was compared for Na.", "limits": "There is no silicon channel, gate metal or fixed charge, and the layer was put at the interface by hand. The potentials have no explicit long-range electrostatics. PET-MAD's energies favour large dipoles more than r²SCAN's do, so it probably exaggerates differences between layers. The slab's free faces can set its gap. The melt's height is fixed by an assumed volume for each oxide, which the added thickness mostly repeats.", "note": "This is one small glass. Its step scatters from glass to glass by 0.6 to 1.2 V, depending on the layer, so only the mean of many is a prediction. A state's shares are as the DFT code divides it among the atoms, and another division would give other shares.", "zero_of_the_shifts": "The blank only adds HfO₂ to HfO₂, which should shift nothing, yet its vacuum step lies 0.26 ± 0.05 V from that of the stack with no layer, for an unknown cause. So the zero of these shifts is unsure by about that much, and those from the blank were mostly more negative than the measured ones.", "threshold_shift_of_all_cells_V": {"mean": -1.334, "standard_error": 0.088, "cells": 127, "mean_from_the_stack_with_no_layer": -1.066}, "r2SCAN": {"vacuum_step_hafnia_less_silica_eV": -0.437, "slab_gap_eV": 3.886, "highest_filled_state_shares": {"O": 0.95, "Si": 0.0, "Hf": 0.04, "Ta": 0.0, "Na": 0.01}, "lowest_empty_state_shares": {"O": 0.52, "Si": 0.1, "Hf": 0.11, "Ta": 0.08, "Na": 0.19}, "threshold_shift_V": -1.49, "largest_force_left_eV_per_angstrom": 3.084, "dopants": {"Na": {"effective_coordination_number": 4.36, "oxygen_bond_angstrom": 2.349, "share_of_its_oxygens_on_Si": 0.45, "share_of_its_oxygens_on_Hf": 0.68}, "Ta": {"effective_coordination_number": 5.35, "oxygen_bond_angstrom": 1.967, "share_of_its_oxygens_on_Si": 0.08, "share_of_its_oxygens_on_Hf": 0.85}}, "Si_O_Si_bridges": 46, "oxygens_on_one_Si": 5, "O_O_bonds": 0}, "structure_from_the_learned_potentials": {"cell_angstrom": [10.5, 10.5, 28.0], "elements": "O O O O Si O O Si Si Si O O Si O O O O Si Si O O O O O Si Si O Si O O O O O Si Si Si O Si Si Si Si O O O O O O Si O O O O O O O O O O Si Si Si O O Si O O Si O O O Si O O O O O Hf O O Hf O O O O Hf O O O O O O O Hf O Hf O Hf O O Hf O O Hf Hf Hf Hf O Hf Hf O O Hf O O Hf O O O O O O Hf Hf O Hf O O O O O Hf Hf Hf O O Hf O Hf O O Hf O O O O O Ta O Na O Na Na O O O Ta Na O Na Na", "tags": "1011010000011000100100010110010101111111100011011001010111101110100100012111122221221221111122111222111211122112121221212111211212122222122112221111111111111111", "positions_angstrom": [[1.607, 6.37, 10.73], [8.428, 9.501, 7.182], [1.135, 2.374, 9.459], [2.038, 6.336, 13.492], [6.46, 1.243, 5.705], [9.972, 7.105, 14.341], [7.334, 5.438, 5.422], [0.918, 10.482, 6.219], [5.293, 10.36, 7.95], [8.407, 6.592, 5.881], [3.147, 2.494, 5.788], [9.014, 5.413, 12.42], [7.257, 8.132, 11.044], [2.041, 4.934, 5.758], [6.105, 4.55, 7.672], [6.341, 0.931, 7.298], [5.142, 10.433, 9.543], [0.314, 2.493, 8.032], [7.405, 8.448, 7.877], [1.862, 9.735, 9.852], [0.814, 1.424, 6.942], [8.409, 8.034, 5.05], [5.873, 8.886, 7.489], [4.606, 5.36, 9.73], [0.693, 5.272, 6.626], [5.353, 0.054, 11.135], [5.927, 1.519, 11.668], [3.574, 0.929, 5.834], [9.287, 2.164, 8.425], [5.524, 2.921, 9.58], [3.861, 0.274, 7.309], [3.878, 10.258, 11.744], [2.281, 0.068, 5.321], [0.562, 9.284, 8.973], [2.291, 7.069, 12.066], [9.378, 4.437, 11.186], [5.188, 4.714, 12.25], [0.586, 6.346, 9.438], [9.018, 1.039, 9.561], [8.777, 6.837, 13.285], [2.298, 10.06, 11.388], [7.872, 6.982, 7.373], [10.147, 10.115, 5.271], [5.003, 0.852, 5.035], [6.338, 9.365, 11.677], [0.003, 7.843, 9.399], [0.218, 3.897, 7.291], [6.736, 2.415, 10.525], [1.617, 1.018, 11.741], [9.927, 5.966, 5.855], [1.153, 6.205, 7.854], [6.373, 6.79, 11.081], [7.592, 0.254, 5.045], [1.885, 8.693, 12.218], [3.555, 4.084, 7.799], [7.915, 3.536, 10.96], [3.902, 7.019, 11.751], [7.287, 6.753, 13.97], [0.62, 2.078, 11.008], [6.264, 4.364, 6.04], [5.008, 5.881, 11.221], [9.772, 10.194, 9.214], [9.889, 5.27, 9.859], [4.898, 4.13, 8.712], [9.67, 1.364, 11.004], [6.743, 2.852, 5.59], [3.355, 4.049, 6.173], [0.168, 3.519, 11.641], [0.94, 9.397, 7.423], [4.732, 4.597, 5.485], [8.635, 9.6, 5.572], [7.567, 8.502, 9.5], [4.444, 9.522, 21.149], [8.13, 2.574, 17.231], [8.25, 7.758, 19.382], [2.792, 4.366, 19.005], [9.13, 4.302, 16.999], [7.212, 0.775, 22.909], [1.914, 9.52, 20.943], [0.672, 2.522, 22.531], [7.212, 7.778, 22.921], [0.139, 4.261, 15.272], [7.212, 4.271, 22.915], [4.769, 4.276, 22.958], [1.23, 5.967, 15.386], [4.769, 7.77, 22.96], [4.448, 2.524, 21.144], [5.733, 7.837, 18.844], [8.22, 0.76, 19.344], [8.284, 4.389, 19.171], [0.102, 6.042, 17.233], [0.338, 9.091, 17.141], [5.917, 2.522, 22.538], [9.691, 9.521, 21.152], [4.301, 0.7, 17.757], [7.846, 6.209, 17.257], [6.969, 2.442, 18.836], [4.77, 0.774, 22.96], [7.163, 6.031, 20.96], [5.916, 9.522, 22.541], [2.571, 4.576, 16.029], [3.065, 9.538, 17.332], [4.247, 4.064, 17.226], [0.667, 6.022, 22.534], [1.582, 2.356, 18.885], [1.546, 9.466, 18.735], [0.574, 0.686, 18.93], [3.329, 7.772, 21.429], [5.912, 6.023, 22.541], [0.309, 3.3, 17.733], [3.076, 0.793, 19.34], [8.576, 7.774, 21.442], [0.267, 1.282, 15.555], [7.162, 9.524, 20.956], [6.686, 5.922, 18.958], [4.446, 6.024, 21.141], [10.024, 4.276, 22.962], [7.917, 4.498, 15.38], [1.966, 7.775, 22.907], [5.251, 4.404, 15.45], [9.692, 6.026, 21.148], [1.796, 6.242, 18.698], [6.992, 9.571, 18.805], [2.753, 2.191, 17.156], [3.332, 4.273, 21.426], [3.115, 7.704, 19.226], [5.082, 7.591, 15.621], [1.919, 2.525, 20.943], [5.354, 2.327, 17.16], [1.966, 4.269, 22.9], [6.489, 5.935, 15.671], [3.334, 0.772, 21.426], [8.58, 4.274, 21.441], [10.025, 0.774, 22.96], [9.695, 2.526, 21.148], [0.671, 9.52, 22.533], [0.479, 7.709, 19.226], [8.582, 0.774, 21.438], [1.965, 0.77, 22.897], [5.692, 4.118, 18.933], [9.46, 7.787, 17.76], [1.916, 6.029, 20.947], [10.023, 7.77, 22.965], [7.168, 2.528, 20.954], [5.743, 0.769, 19.144], [5.493, 9.651, 17.21], [1.382, 2.715, 15.638], [5.091, 5.969, 17.488], [0.329, 9.635, 14.938], [8.541, 7.946, 12.04], [5.258, 8.153, 13.465], [7.116, 4.361, 13.148], [8.192, 9.255, 17.265], [2.544, 6.964, 16.89], [2.424, 2.476, 14.221], [4.376, 7.965, 17.339], [3.656, 4.246, 13.756], [7.446, 1.143, 9.785], [9.496, 0.712, 17.352], [6.764, 2.548, 15.489]]}, "structure_after_r2SCAN": {"cell_angstrom": [10.5, 10.5, 28.0], "elements": "O O O O Si O O Si Si Si O O Si O O O O Si Si O O O O O Si Si O Si O O O O O Si Si Si O Si Si Si Si O O O O O O Si O O O O O O O O O O Si Si Si O O Si O O Si O O O Si O O O O O Hf O O Hf O O O O Hf O O O O O O O Hf O Hf O Hf O O Hf O O Hf Hf Hf Hf O Hf Hf O O Hf O O Hf O O O O O O Hf Hf O Hf O O O O O Hf Hf Hf O O Hf O Hf O O Hf O O O O O Ta O Na O Na Na O O O Ta Na O Na Na", "tags": "1011010000011000100100010110010101111111100011011001010111101110100100012111122221221221111122111222111211122112121221212111211212122222122112221111111111111111", "positions_angstrom": [[1.381, 6.34, 10.551], [8.428, 9.501, 7.182], [1.04, 2.361, 9.542], [1.528, 6.052, 13.12], [6.46, 1.243, 5.705], [9.373, 6.694, 14.124], [7.334, 5.438, 5.422], [0.918, 10.482, 6.219], [5.293, 10.36, 7.95], [8.407, 6.592, 5.881], [3.147, 2.494, 5.788], [8.478, 5.343, 12.016], [7.105, 8.235, 10.955], [2.041, 4.934, 5.758], [6.105, 4.55, 7.672], [6.341, 0.931, 7.298], [5.095, 10.42, 9.538], [0.314, 2.493, 8.032], [7.405, 8.448, 7.877], [2.071, 9.286, 9.749], [0.814, 1.424, 6.942], [8.409, 8.034, 5.05], [5.873, 8.886, 7.489], [4.53, 5.126, 9.925], [0.693, 5.272, 6.626], [5.255, 0.059, 11.122], [5.859, 1.567, 11.526], [3.574, 0.929, 5.834], [9.287, 2.164, 8.425], [5.41, 2.734, 9.35], [3.861, 0.274, 7.309], [3.83, 10.142, 11.778], [2.281, 0.068, 5.321], [0.618, 9.255, 8.965], [2.048, 6.966, 11.892], [9.068, 4.526, 10.737], [5.247, 5.012, 12.605], [0.366, 6.401, 9.286], [9.134, 1.111, 9.671], [8.203, 6.618, 13.012], [2.273, 9.855, 11.264], [7.872, 6.982, 7.373], [10.147, 10.115, 5.271], [5.003, 0.852, 5.035], [6.303, 9.465, 11.699], [-0.186, 7.9, 9.252], [0.218, 3.897, 7.291], [6.678, 2.258, 10.202], [1.526, 0.714, 11.378], [9.927, 5.966, 5.855], [1.153, 6.205, 7.854], [6.114, 6.988, 10.795], [7.592, 0.254, 5.045], [1.715, 8.58, 12.208], [3.555, 4.084, 7.799], [7.715, 3.518, 10.451], [3.655, 6.961, 11.668], [6.75, 6.557, 13.695], [0.579, 2.196, 11.29], [6.264, 4.364, 6.04], [4.913, 5.953, 11.288], [10.025, 10.334, 9.382], [9.504, 5.487, 9.496], [4.898, 4.13, 8.712], [9.556, 1.519, 11.18], [6.743, 2.852, 5.59], [3.355, 4.049, 6.173], [-0.085, 3.85, 11.191], [0.94, 9.397, 7.423], [4.732, 4.597, 5.485], [8.635, 9.6, 5.572], [7.581, 8.616, 9.478], [3.361, 8.785, 20.233], [7.164, 1.787, 16.349], [7.197, 7.026, 18.432], [1.719, 3.604, 18.162], [8.092, 3.543, 16.255], [6.13, 0.038, 21.992], [0.832, 8.783, 20.026], [-0.41, 1.785, 21.615], [6.13, 7.041, 22.004], [-0.851, 3.647, 14.353], [6.13, 3.534, 21.999], [3.687, 3.539, 22.041], [0.343, 5.397, 14.668], [3.686, 7.033, 22.044], [3.365, 1.787, 20.228], [4.653, 7.158, 17.95], [7.166, 0.008, 18.434], [7.292, 3.65, 18.241], [-0.895, 5.238, 16.52], [-0.702, 8.469, 16.266], [4.835, 1.786, 21.621], [8.608, 8.784, 20.236], [3.284, -0.054, 16.834], [6.768, 5.506, 16.367], [5.932, 1.649, 17.91], [3.688, 0.038, 22.044], [6.081, 5.294, 20.043], [4.834, 8.785, 21.624], [1.59, 3.836, 15.17], [2.013, 8.805, 16.395], [3.267, 3.276, 16.431], [-0.415, 5.286, 21.617], [0.583, 1.618, 17.931], [0.497, 8.77, 17.85], [-0.482, 0.01, 18.02], [2.247, 7.035, 20.512], [4.829, 5.286, 21.624], [-0.631, 2.505, 16.635], [2.016, 0.061, 18.397], [7.494, 7.037, 20.526], [-0.445, 0.665, 14.482], [6.08, 8.787, 20.039], [5.628, 5.252, 18.037], [3.364, 5.287, 20.224], [8.942, 3.539, 22.046], [6.914, 3.737, 14.633], [0.883, 7.039, 21.99], [4.216, 3.607, 14.725], [8.61, 5.289, 20.231], [0.709, 5.533, 17.913], [5.97, 8.833, 17.885], [1.832, 1.514, 16.184], [2.25, 3.537, 20.509], [2.052, 7.011, 18.358], [4.042, 6.785, 14.769], [0.837, 1.788, 20.026], [4.418, 1.539, 16.33], [0.883, 3.532, 21.984], [5.476, 5.189, 14.711], [2.252, 0.036, 20.51], [7.498, 3.538, 20.524], [8.943, 0.037, 22.044], [8.612, 1.789, 20.232], [-0.412, 8.783, 21.616], [-0.59, 7.036, 18.32], [7.5, 0.037, 20.521], [0.883, 0.033, 21.98], [4.696, 3.38, 18.033], [8.434, 7.097, 16.772], [0.834, 5.292, 20.031], [8.941, 7.034, 22.048], [6.085, 1.791, 20.038], [4.679, -0.036, 18.252], [4.456, 8.901, 16.201], [0.407, 2.235, 14.621], [3.98, 5.252, 16.691], [0.149, 8.996, 14.207], [8.309, 7.91, 11.987], [5.271, 8.406, 13.722], [7.238, 3.423, 12.591], [7.132, 8.542, 16.324], [1.507, 6.262, 16.096], [1.166, 2.33, 12.91], [3.353, 7.219, 16.472], [2.838, 4.015, 12.982], [7.515, 0.961, 9.722], [8.542, -0.052, 16.279], [5.676, 1.876, 14.569]]}, "run_times": ["melt and quench of 2 cells with the learned potential PET-MAD, 64 runs (160 atoms): 1,994 to 6,026 s each on 4 vCPUs (AMD EPYC, Intel Xeon).", "r²SCAN relaxation, 127 runs (160 atoms): 106 to 1,113 s each on 16 vCPUs (AMD EPYC, Intel Xeon).", "HSE06 single point, 4 runs (160 atoms): 590 to 739 s each on 16 vCPUs (AMD EPYC, Intel Xeon)."]}